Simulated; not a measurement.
{"fragment": "MoOI2", "formula": "MoOI2", "face": "tetragonal MoSi₂(110)", "about": "Part of a network of reactions for the thermal atomic layer deposition of MoSi2 on itself. The slab was cut from the crystal at rev-vdW-DF2's lattice (a = 3.215, c = 7.867 Å), and is 6.8 Å thick, with its lowest 50% of atoms held and Mo and Si outermost. In rev-vdW-DF2 its surface energy is 8% above that of the lowest face that was tried, (112), at chemical potentials midway between those of the film's equilibria with its two neighbouring solids. In rev-vdW-DF2's tests of this slab with Cl, CO and an adatom, a finer k-mesh than the energies' moved an energy of adsorption by up to 0.005 eV (0.2%), a wider cell (where the site was the same) by 0.007 eV (0.3%), and more held layers by 0.04 eV (2.1%), where the percentages are of those energies' mean size. The film is taken to be this form of the crystal, though it may grow in another, or be amorphous.", "method": "Plane-wave PAW DFT. rev-vdW-DF2 made the structures and vibrations, from starts that learned potentials proposed, and r²SCAN+rVV10, optB88-vdW and RPBE are single points on those structures. optB88-vdW is close kin to rev-vdW-DF2, so their agreement shows little, and RPBE has no dispersion, so it binds large fragments too weakly. A star marks what is adsorbed. Each fragment is alone in its cell on a clean face, where a film that grows is crowded and rough. Energies are electronic, with no zero-point energy unless they say so. The slab is Mo28Si56, with its lowest 42 atoms held, in a cell of 1.25 nm² by 22.5 Å, with a dipole correction. Its k-mesh is 2×2 shifted for structures and 3×3 for energies, which are extrapolated from a Gaussian smearing of 0.2 eV. Each energy had a search for lower electronic states. rev-vdW-DF2's also tested for a magnet, and the other methods have spin only where it found one. Free molecules and solids were relaxed in rev-vdW-DF2 too, in cells and meshes of their own, and each method has one cutoff for them and the slab. Atoms count as bonded within 1.22 times the sum of their covalent radii plus 0.1 Å, and hollows of different stacking aren't told apart. Wavenumbers are with the slab held still, so by the reduced mass the stretch of a bond to one of its atoms is too low, by up to about half where that atom is much the lighter.", "search": "The learned potential PET-MAD relaxed 112 starts, which were made by docking it at random sites. It then tried 64 changes to the lowest. Another learned potential relaxed 144 more starts. DFT relaxed 5 of the proposed structures.", "known_errors": ["Against 9 binding energies of H, O and small molecules on Ru, Rh and Ir, derived from measurements, the mean absolute error was 0.33 eV (29% of the mean size) in rev-vdW-DF2, 0.49 (43%) in r²SCAN+rVV10, 0.33 (29%) in optB88-vdW and 0.29 (25%) in RPBE. In rev-vdW-DF2, all of them were too strong. RPBE's error is mostly that of NH₃ and two alkanes, which it binds too weakly or not at all. In rev-vdW-DF2, 7 differences between them of over 0.2 eV (0.61 on average) were 25% off, and 100% had the right sign. So rev-vdW-DF2 missed our pass mark (0.2 eV and 25%, with differences under 50% off and 85% right in sign). Trends between faces are barely tested. No measured case had a halogen, a precursor or a large ligand, or was on Mo or a compound.", "In all 26 whole reactions that were checked against tabulated enthalpies (of metal halides, carbonyls and RuO₄), all four methods put the way from the gaseous precursor to the film too far uphill, by a mean 1.6 to 1.9 eV a molecule (47% to 57% of the mean size). Their spread doesn't show this error, and how it's shared among the steps is unknown.", "A random 75 early fragments were searched again, about three times as hard and from another seed. In rev-vdW-DF2 that found a state over 0.1 eV lower (3% of a mean formation energy) in 6 of them, by at most 0.8 eV. The larger ones among them had had about 50 to 65 starts on PET-MAD, where later ones have 112."], "first_starts_that_became_something_else_on_PET-MAD": {"MoI2* + O*": 2, "MoOI* + I*": 1}, "adsorption_energy_eV": {"reaction": "MoOI2(g) → MoOI2*", "unpaired_electrons_in_the_gas": 2, "rev-vdW-DF2": -5.31, "r²SCAN+rVV10": -5.31, "optB88-vdW": -5.25, "RPBE": -3.31, "range": "2.00 eV, 42% of their mean size (0.06 eV without RPBE)", "signs": "agree"}, "formation_energy_eV": {"reaction": "Mo(solid) + 2 HI(g) + H2O(g) → MoOI2* + 2 H2(g)", "rev-vdW-DF2": -4.35, "r²SCAN+rVV10": -4.5, "optB88-vdW": -4.59, "RPBE": -2.88, "range": "1.71 eV, 42% of their mean size (0.24 eV without RPBE)", "signs": "agree"}, "desorption": {"about": "Whole, by detailed balance with an ideal gas, assuming that every collision sticks with no barrier, on 15 sites a nm². It may react sooner. The adsorbate's atoms vibrate harmonically on a rigid slab, with imaginary modes and those under 50 cm⁻¹ raised to that, which understates the entropy of what is loosely bound.", "°C": [200, 300, 400], "rev-vdW-DF2_zero_point_change_on_adsorbing_eV": 0.04, "free_energy_of_adsorption_at_10_Pa_eV": {"rev-vdW-DF2": [-3.7, -3.38, -3.07], "r²SCAN+rVV10": [-3.71, -3.38, -3.07], "optB88-vdW": [-3.65, -3.33, -3.01], "RPBE": [-1.71, -1.39, -1.07]}, "log10_rate_constant_per_s": {"rev-vdW-DF2": [-35.8, -26.2, -19.4], "r²SCAN+rVV10": [-35.8, -26.2, -19.4], "optB88-vdW": [-35.2, -25.7, -19.0], "RPBE": [-14.6, -8.6, -4.4], "range": [21.2, 17.6, 15.0], "range_without_RPBE": [0.6, 0.5, 0.4]}}, "in_rev-vdW-DF2": {"bonded": "Mo to 2 Mo and 2 Si; I to 1 Mo (×2); O to 1 Mo and 1 Si", "bonds_to_the_slab_Å": {"Mo1–Si(s)": [2.29, 2.42], "Mo1–Mo(s)": [2.73, 3.12], "I2–Mo(s)": [2.84], "I3–Mo(s)": [2.9], "O4–Si(s)": [1.75], "O4–Mo(s)": [2.11]}, "own_bonds_Å": {"Mo1–I2": 2.81, "Mo1–I3": 2.98, "Mo1–O4": 2.05}, "bader_charge_e": -1.7, "bader_charges_e": {"Mo1": 0.43, "I2": -0.4, "I3": -0.39, "O4": -1.33}, "work_function_eV": {"clean": 4.45, "with_it": 4.76}, "d_band_centre_of_the_bonded_atoms_when_clean_eV": -0.11, "largest_move_of_a_slab_atom_Å": 0.47, "wavenumbers_cm-1": "41 52 73 77 99 112 178 183 249 400 466 519", "poses_and_their_eV_above_it_on_the_structures_mesh": [["Mo to 2 Mo and 2 Si; I to 1 Mo (×2); O to 1 Mo and 1 Si", 0.0], ["Mo to 2 Mo and 2 Si; I to 1 Mo (×2); O to 1 Mo", 0.04], ["Mo to 2 Mo and 2 Si; I to 1 Mo (×2); O to 1 Mo", 0.08], ["Mo to 2 Mo and 2 Si; I to 1 Mo (×2)", 0.59]], "structure_Å": "Mo1 0.00 0.00 1.73; I2 2.59 0.00 2.81; I3 -0.33 2.79 2.72; O4 -2.00 0.34 1.40; Si(s) 0.17 1.12 -0.26; Si(s) 0.81 -1.85 0.40; Mo(s) 2.57 0.42 0.00; Mo(s) -1.71 -1.17 -0.04; Mo(s) -0.84 3.42 -0.06; Si(s) -2.60 1.42 0.16"}, "run_times": ["a search for a fragment's poses with the learned potential PET-MAD (88 atoms): 358 s on 16 vCPUs (AMD EPYC).", "relaxations with a learned potential, and not DFT (88 atoms): 18 s on one shared H100.", "rev-vdW-DF2 relaxation of a slab, 6 runs (84 to 88 atoms): 23 to 1,063 s each on 16 vCPUs (AMD EPYC, Intel Xeon).", "rev-vdW-DF2 single point on a slab, with a search for lower electronic states, 4 runs (84 to 88 atoms): 35 to 657 s each on 16 vCPUs (AMD EPYC, Intel Xeon).", "r²SCAN+rVV10 single point on a slab, with a search for lower electronic states, 2 runs (84 to 88 atoms): 219 to 251 s each on 16 vCPUs (Intel Xeon).", "optB88-vdW single point on a slab, with a search for lower electronic states, 2 runs (84 to 88 atoms): 61 to 63 s each on 16 vCPUs (Intel Xeon).", "RPBE single point on a slab, with a search for lower electronic states, 2 runs (84 to 88 atoms): 49 to 101 s each on 16 vCPUs (AMD EPYC, Intel Xeon).", "rev-vdW-DF2 force constants of an adsorbate by finite differences in the DFT code (88 atoms): 396 s on 16 vCPUs (AMD EPYC)."]}